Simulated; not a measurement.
{"formula": "Tb3WO6(BO3)", "space_group": "P6_3", "property": "point defect", "of": {"defect": "W on Tb's site"}, "method": {"name": "HSE06 supercell at one k-point, with the atoms held where r²SCAN left them after a search in PBEsol, and corrected for its size", "program": "VASP 6.6.1, with our DFT code for the band gap and the permittivities, and pydefect 0.10.1 for the correction"}, "notes": ["Charges from +3 to −3 were calculated, in a supercell of 84 atoms whose images lie 10.0 Å apart. There, at one mean-value k-point, away from Γ, VASP relaxed 33 defect structures with PBEsol, and then, with r²SCAN, the best at each charge that the defect held. A relaxation stops, often at its first step in the second functional, once it is predicted to gain under 4 meV more in the first or 8 meV in the second, and that gain is counted. One that runs out of steps may have up to 50 meV left. The size correction (after Kumagai and Oba) uses a static permittivity of 14.2 to 15.8 by axis.", "Where W has a partly filled d or f shell, its levels are less sure, since its structures and spins come from semilocal functionals, and a hybrid too can misplace such a shell.", "Each charge's spin was chosen at a k-point that splits degenerate levels, and in PBEsol unless another came close there, so a higher one may be the true one. Only the nearest neighbours are listed, so longer bonds may be left out.", "The remaining notes are on the crystal's structure and ground state.", "Tb is calculated as trivalent, with its 4f electrons held in the core, so their moment and levels are left out. Its PAW file is pslibrary's, regenerated with an added f projector that was set by agreement with VASP.", "Tb's filled 4f level can really lie above the anions' bands, and narrow the gap greatly.", "The gap in r²SCAN is usually too narrow, unless a real 4f level lies inside it.", "The ground state's values with spin–orbit coupling are our DFT code's without it, plus the changes that VASP finds in r²SCAN, since our DFT code can't add it with our PAW files that hold 4f electrons in the core."], "caution": "Some of these results are doubtful; see the notes after them.", "values": {"host_band_gap_eV": 4.86, "stable_charges": null, "transition_levels": [{"charges": "+3/+2", "above_valence_band_eV": 2.72, "below_conduction_band_eV": 2.14}, {"charges": "+2/+1", "above_valence_band_eV": 3.65, "below_conduction_band_eV": 1.21}, {"charges": "+1/0", "above_valence_band_eV": 3.82, "below_conduction_band_eV": 1.04}, {"charges": "0/-2", "above_valence_band_eV": null, "below_conduction_band_eV": null}]}, "structure": {"cell": {"a": 8.478, "c": 5.363}, "sites": [["Tb", "6c", 0.0833, 0.358, 0], ["W", "2b", "1/3", "2/3", 0.458], ["B", "2a", 0, 0, 0.3368], ["O", "6c", 0.0523, 0.181, 0.3462], ["O", "6c", 0.1337, 0.619, 0.2245], ["O", "6c", 0.1977, 0.7315, 0.6653]], "relaxed_in": "r²SCAN", "starting_structure": "a calculated one from the Materials Project"}, "ground_state": {"method": "r²SCAN", "program": "our DFT code", "energy_above_hull_meV_per_atom": 3, "magnetic_order_without_4f_moments": "none"}, "notes_on_the_results": {"notes": ["VASP then ran HSE06 on six of the defect's structures and on the perfect cell, with the atoms held. Those are the states that were stable in r²SCAN or might become so, with any other spin that lay lowest in PBEsol but that neither of the two could hold, and the hybrid hasn't tested any other charge. The valence-band top is the perfect cell's highest level, moved by r²SCAN's step from its k-point to the true top, and the gap of 4.9 eV is HSE06's by our DFT code. These values leave out spin–orbit coupling, which narrows the ground state's gap by 0.06 eV. The 4f electrons of Tb are held in the core, so any band edge, level or trapping that they would bring is left out.", "The study in r²SCAN has these doubts. The closed shell at a charge of −1 came out unstable beside a stable open one, from whose structure it wasn't started. So a lower form or spin of it may have been missed, and its energy and levels aren't settled. The hybrid ran only on its structures, so a level beside a charge of −1 isn't settled here either.", "As the Fermi level rises through the gap, the defect's charge seems to go from +3 to +2, then +1, then 0, then −2. (+3/+2) lies 2.72 eV above the valence-band top and 2.14 eV below the conduction-band bottom. (+2/+1) lies 3.65 eV above the valence-band top and 1.21 eV below the conduction-band bottom. (+1/0) lies 3.82 eV above the valence-band top and 1.04 eV below the conduction-band bottom. (0/−2) isn't settled, and came out 4.43 eV above the valence-band top and 0.43 eV below the conduction-band bottom. It takes more than one electron at once (negative U), and there the charge −1 lies 0.19 eV higher.", "Counting from the valence-band top, the study from r²SCAN's energies, in the same gap, has (+3/+2) at 2.80 eV; (+2/+1) at 3.62 eV; (+1/0) at 3.83 eV; (0/−2) at 4.49 eV. Not all of that study's levels are settled.", "At a charge of +3, it has 6 O at 1.80 to 2.13 Å, where Tb had 8 O at 2.26 to 2.60 Å (of which 2 O are now 3.06 to 3.21 Å away), and lies 0.3 Å off the site. At a charge of +2, with one unpaired electron and 85% of the atoms' spin on one W, it has 6 O at 1.83 to 2.10 Å, where Tb had 8 O at 2.26 to 2.60 Å (of which 2 O are now 2.99 to 3.13 Å away), and lies 0.3 Å off the site. At a charge of +1, with two unpaired electrons and 86% of the atoms' spin on one W, it has 7 O at 2.02 to 2.35 Å, where Tb had 8 O at 2.26 to 2.60 Å (of which 1 O is now 3.10 Å away). At a charge of 0, with three unpaired electrons and 71% of the atoms' spin on one W, it has 6 O at 2.00 to 2.14 Å, where Tb had 8 O at 2.26 to 2.60 Å (of which 2 O are now 3.07 to 3.16 Å away), and lies 0.3 Å off the site. At a charge of −2, with one unpaired electron and 83% of the atoms' spin on one W, it has 6 O at 2.00 to 2.24 Å, where Tb had 8 O at 2.26 to 2.60 Å (of which 3 O are now 3.21 to 3.60 Å away), and lies 1.0 Å off the site.", "The charge +1 is stable by only 0.08 eV, which is within this method's error, so it may not be stable at all. In such a compound of W, HSE06's gap may be too wide as well as too narrow, and the levels' depths err with it."], "on_the_method": {"known_error": "This sort of defect wasn't checked systematically, but donors' levels deeper than 0.1 eV were 0.3 eV from measured ones on average, and anion vacancies' 0.5 eV."}}, "run_times": {"this_property": ["Our DFT code, r²SCAN single point (28 atoms, 45 k-points): 21 s on 4 vCPUs (AMD EPYC).", "Our DFT code, HSE06 single point with band energies (28 atoms, 36 k-points, bands at 2 k-points): 3.3 min on 16 vCPUs (Intel Xeon).", "Our DFT code, r²SCAN single point with band energies (28 atoms, 96 k-points, bands at 4 k-points): 22 s on 4 vCPUs (Intel Xeon).", "Our DFT code, r²SCAN DFPT Γ-point phonons, permittivity and Born charges with their ground state (28 atoms, 45 k-points): 39 min on 4 vCPUs (AMD EPYC 9R45).", "pydefect, finite-size charge corrections, 39 runs: 2 to 4 s each on 4 vCPUs, summing to 1.7 min.", "Its runs, timed or not, include those on the perfect crystal, and the semilocal search for the defect's structures."]}}